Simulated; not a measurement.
{"formula": "TiV2O6", "space_group": "Cm", "property": "band gap", "method": {"name": "HSE06, without phonons or spin–orbit coupling", "program": "dft", "known_error": "In our tests on seven magnetic oxides of Ti or V, HSE06's gap was 0.9 to 2.2 eV wider than the measured one."}, "notes": ["Whether the gap is direct is judged in the zone of the magnetic cell, which is twice as large as the crystal's primitive cell and folds its bands.", "Excitations within a partly filled d shell can absorb light far below this gap.", "The remaining notes are on the crystal's structure and ground state.", "r²SCAN+U can choose the wrong magnetic order, or give one to a crystal that really has none.", "A U can give moments to a compound with one d electron that really has none, as it does the metal SrVO₃, and VO₂, whose ions really pair."], "values": {"band_gap_eV": 2.53, "gap_type": "indirect", "least_direct_gap_eV": 2.64, "sizes_of_the_largest_moments_within_atomic_spheres_μB": {"V": 0.77}}, "structure": {"cell": {"a": 9.202, "b": 3.829, "c": 5.902, "beta": 108.9}, "sites": [["Ti", "2a", 0, 0, 0], ["V", "2a", 0.077, 0, 0.5767], ["V", "2a", 0.726, 0, 0.3418], ["O", "2a", 0.176, 0, 0.8713], ["O", "2a", 0.1883, 0, 0.3442], ["O", "2a", 0.5487, 0, 0.0601], ["O", "2a", 0.59, 0, 0.5251], ["O", "2a", 0.8877, 0, 0.2372], ["O", "2a", 0.8936, 0, 0.6829]], "relaxed_in": "r²SCAN+U (U = 1.4 eV on Ti and 1 eV on V)", "starting_structure": "a calculated one from the Alexandria database"}, "ground_state": {"method": "r²SCAN+U", "program": "dft", "energy_above_hull_meV_per_atom": 87, "band_gap_eV": 1.1, "magnetic_order": "antiferromagnetic", "kind_of_order_is_decided_in_this_method": false}, "run_times": {"this_property": ["HSE06 single point with band energies (18 atoms, 45 k-points, bands at 11 k-points, spin-polarised): 75 s on 16 vCPUs (AMD EPYC)."]}}